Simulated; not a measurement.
{"formula": "InSb", "space_group": "F-43m", "property": "a dopant's or impurity's charge states, levels and formation energy", "of": {"defect": "W on In's site"}, "series": ["Guests on In's site in InSb (F-43m)", "W on In's site in different crystals"], "results": {"r²SCAN+rVV10": {"method": {"name": "r²SCAN+rVV10 supercell at one k-point, searched from several starting structures in PBEsol, corrected for its size, and set against HSE06's band edges, with the energies of the states that are stable or nearly so from a larger supercell of 128 atoms at four k-points", "program": "VASP 6.6.1 for the supercells and the alignment of the band edges, and our DFT code for the host's permittivities, gap in HSE06 and competing phases, with our own scripts for the search, the relaxations and the size correction", "known_error": "As it's run here, against 33 measured levels of 4d and 5d metals on a site (21 in Si or Ge), this method was 0.18 eV off on average, or 14% of the gap (35% at worst), and mostly too high, where guessing mid-gap is 26% off. Any that it didn't find in the gap (5) count as at its edge. That passed our mark. For impurities of all sorts it missed our pass mark in Ge, since it lacked over a fifth of the levels and it often mistook the change from one guest to another: 29 levels were 24% of the gap off on average, and mostly too high. The tests of the method as it's run here weren't blind: the calculation, and our rules for which values count, were refined after results on those cases had been seen, though nothing was fitted to them. Formation energies were checked only for 8 interstitial 3d metals in Si, and were 0.43 eV (16%) from measured ones on average, and mostly too low.", "formation_energies": "They are VASP's, all lowered by 0.03 eV, which is our DFT code's difference from it on single points at a charge of +1, each with its own elements. That is because VASP's PAW files here are lighter."}, "values": {"host_band_gap_in_HSE06_eV": 0.36, "stable_charges": [1, 0], "further_charges_may_be_stable": true, "transition_levels": [{"charges": "+1/0", "above_valence_band_eV": null, "below_conduction_band_eV": null}], "formation_energy_with_fermi_level_at_valence_band_top_eV": {"+3": 3.94, "+1": 2.98, "0": null}, "formation_energy_with_fermi_level_in_mid_gap_eV": 3.16, "growth_for_these_energies": {"favours_the_defect": "most", "chemical_potentials_from_elements_at_0_K_eV": {"W": 0.0, "In": -0.41}, "in_equilibrium_with": ["elemental Sb", "elemental W"]}, "unpaired_electrons": {"+1": 2}}, "bader_charges": {"method": "Bader's partition of r²SCAN+rVV10's density in our DFT code, on VASP's structures and spins, in units of e. They are usually much smaller than formal charges.", "by_the_cell's_charge": {"+1": {"guest": 0.59, "atom_that_it_replaces": 0.53, "nearest_neighbours": [{"element": "Sb", "count": 4, "mean_charge": -0.5, "in_the_perfect_crystal": -0.53}]}}}, "second_code": {"method": "Our DFT code repeated the stable states in r²SCAN+rVV10 as single points on VASP's structures and spins, with its own PAW files and its own energies of the elements. It then searched each for a lower electronic state, with the spin free and the atoms held. The structures, the band edges, any change in a larger supercell and any hydrogen-like estimate are taken from the first calculation, so those aren't checked.", "formation_energy_from_the_elements_in_mid_gap": {"VASP_eV": 3.6, "dft_eV": 3.56, "difference_as_percent": -0.9}, "search_by_charge": {"+1": "It found no state more than 0.05 eV lower."}}}, "HSE06": {"method": {"name": "HSE06 supercell at one k-point, with the atoms relaxed from where r²SCAN+rVV10 left them after a search in PBEsol, and corrected for its size, with r²SCAN+rVV10's changes of energy in a larger supercell of 128 atoms at four k-points", "program": "Our DFT code, after the semilocal runs in VASP 6.6.1, with our own scripts for the search, the relaxations and the size correction", "known_error": "As it's run here, against 33 measured levels of 4d and 5d metals on a site (21 in Si or Ge), this method was 0.12 eV off on average, or 10% of the gap (32% at worst), and mostly too high, where guessing mid-gap is 26% off. Any that it didn't find in the gap (6) count as at its edge. That passed our mark. For impurities of all sorts it missed our pass mark in Ge, since it lacked over a fifth of the levels and it often mistook the change from one guest to another: 30 levels were 24% of the gap off on average, and mostly too high. The tests of the method as it's run here weren't blind: the calculation, and our rules for which values count, were refined after results on those cases had been seen, though nothing was fitted to them."}, "values": {"host_band_gap_eV": 0.36, "stable_charges": [1, 0], "further_charges_may_be_stable": true, "transition_levels": [{"charges": "+1/0", "above_valence_band_eV": null, "below_conduction_band_eV": null}]}}, "DD-RSH-CAM": {"method": {"name": "DD-RSH-CAM supercell at one k-point, with the atoms relaxed from where r²SCAN+rVV10 left them after a search in PBEsol, and corrected for its size, with r²SCAN+rVV10's changes of energy in a larger supercell of 128 atoms at four k-points", "program": "Our DFT code, after the semilocal runs in VASP 6.6.1, with our own scripts for the search, the relaxations and the size correction", "known_error": "As it's run here, against 31 measured levels of 4d and 5d metals on a site (21 in Si or Ge), this method was 0.17 eV off on average, or 13% of the gap (32% at worst), and mostly too high, where guessing mid-gap is 25% off. Any that it didn't find in the gap (6) count as at its edge. That passed our mark. It gave no value for 2 more. For impurities of all sorts it missed our pass mark in Ge, since it lacked over a fifth of the levels and it often mistook the change from one guest to another: 30 levels were 23% of the gap off on average, and mostly too high. The tests of the method as it's run here weren't blind: the calculation, and our rules for which values count, were refined after results on those cases had been seen, though nothing was fitted to them."}, "values": {"host_band_gap_eV": 0.44, "stable_charges": [1, 0], "further_charges_may_be_stable": true, "transition_levels": [{"charges": "+1/0", "above_valence_band_eV": null, "below_conduction_band_eV": null}]}}}, "agreement": "The functionals r²SCAN+rVV10, HSE06 and DD-RSH-CAM agree that this defect can turn positive (a donor level), and that it is stable at a charge of +1 and 0. A level counts here however deep it is, and needn't dope the crystal. Further charges may be stable in each. No level has a value in two of them. Levels that aren't settled in r²SCAN+rVV10, HSE06 and DD-RSH-CAM are left out of this comparison, and may differ more. These results aren't independent: the hybrids start from r²SCAN+rVV10's structures and spins, or from each other's, and try no other charge, and r²SCAN+rVV10 takes HSE06's band edges.", "formation_energy_from_the_elements_in_mid_gap": {"about": "The guest comes from its element at 0 K, and any atom that it replaces returns to its own, so no compound limits their chemical potentials. The Fermi level is in the middle of HSE06's gap, and each method has its own lowest charge there. The elements have r²SCAN's structures and magnetic orders in each method, but for weak moments and moves worth under 0.05 eV, and any change that r²SCAN found in a larger supercell is added in each. Unless it's noted otherwise, the r²SCAN and rev-vdW-DF2 values are VASP's, shifted by our DFT code's difference from it on single points in r²SCAN. The HSE06 value comes from the same code and supercells as its levels, with no dispersion forces. The rev-vdW-DF2 value comes from single points in VASP on r²SCAN's structures and spins, at each charge within 0.5 eV of the lowest in r²SCAN. HSE06's and rev-vdW-DF2's formation energies haven't been checked against measurements.", "r²SCAN+rVV10": {"program": "VASP, shifted towards our DFT code", "charge": 1, "energy_eV": 3.56}, "HSE06": {"no_value": "It isn't settled in this method."}, "rev-vdW-DF2": {"program": "VASP, shifted towards our DFT code", "charge": 1, "energy_eV": 3.43}, "agreement": {"on_the_sign": "they agree", "spread_eV": 0.13, "spread_as_percent_of_the_mean_size": 4}}, "explaining_quantities": {"about": "These are for the first supercell, and the charges that came out stable, except those whose energy is only an estimate. Each functional relaxes from the last one's structure, and stops once it's predicted to gain under 8 meV more (16 in r²SCAN, after its first step), so distances may be a few hundredths of an Å off its own minimum, or still the last one's. One k-point can split bonds that should be equal, by as much as 6% for a soft centre in a narrow gap, and so a splitting of that size doesn't show a real distortion. A guest's move off its site may be false too. Orbitals are Kohn–Sham ones at the supercell's one k-point, which misses the band edges, and count from that functional's own valence-band top with no correction for the cell's charge, so they aren't transition levels. The nearest atoms needn't all be bonded.", "host_band_edges_on_r²SCAN+rVV10's_structure_with_the_mean_potentials_aligned": {"r²SCAN+rVV10": {"valence_band_top_eV": 0.0, "conduction_band_bottom_eV": 0.11}, "HSE06": {"valence_band_top_eV": -0.2, "conduction_band_bottom_eV": 0.16}}, "host_static_permittivity_in_HSE06_principal_values": [16.0, 16.0, 16.0], "r²SCAN+rVV10": {"moments_and_shares": "within VASP's atomic spheres", "nearest_atoms_of_the_replaced_atom_Å": {"Sb": [2.82, 2.82, 2.82, 2.82]}, "by_charge": {"+1": {"nearest_atoms_Å": {"Sb": [2.67, 2.68, 2.68, 2.68]}, "guest_off_its_site_Å": 0.08, "largest_move_of_a_host_atom_Å": 0.2, "the_cell's_moment_μB": 2, "moment_on_the_guest_μB": 1.68, "highest_filled_orbital": {"eV": -0.24, "percent_on_the_guest": 5}, "lowest_empty_orbital": {"eV": 0.41, "percent_on_the_guest": 48}}}}, "HSE06": {"moments_and_shares": "Hirshfeld's and Voronoi's, in our DFT code", "nearest_atoms_of_the_replaced_atom_Å": {"Sb": [2.82, 2.82, 2.82, 2.82]}, "by_charge": {"+1": {"is_settled": false, "no_atom_moved_in_this_functional": true, "nearest_atoms_Å": {"Sb": [2.67, 2.68, 2.68, 2.68]}, "guest_off_its_site_Å": 0.08, "largest_move_of_a_host_atom_Å": 0.2, "the_cell's_moment_μB": 2, "moment_on_the_guest_μB": 1.75, "highest_filled_orbital": {"eV": -0.29, "percent_on_the_guest": 3}, "lowest_empty_orbital": {"eV": 0.7, "percent_on_the_guest": 35}}}}, "DD-RSH-CAM": {"moments_and_shares": "Hirshfeld's and Voronoi's, in our DFT code", "nearest_atoms_of_the_replaced_atom_Å": {"Sb": [2.82, 2.82, 2.82, 2.82]}, "by_charge": {"+1": {"is_settled": false, "no_atom_moved_in_this_functional": true, "nearest_atoms_Å": {"Sb": [2.67, 2.68, 2.68, 2.68]}, "guest_off_its_site_Å": 0.08, "largest_move_of_a_host_atom_Å": 0.2, "the_cell's_moment_μB": 2, "moment_on_the_guest_μB": 1.84, "highest_filled_orbital": {"eV": -0.27, "percent_on_the_guest": 3}, "lowest_empty_orbital": {"eV": 0.7, "percent_on_the_guest": 35}}}}}, "structure": {"host": {"relaxed_in": "r²SCAN+rVV10", "relaxed_by": "our DFT code", "cell": {"a": 6.521}, "sites": [["In", "4a", 0, 0, 0], ["Sb", "4c", 0.25, 0.25, 0.25]], "starting_structure": "a measured one from the Crystallography Open Database"}, "defect_in_r²SCAN+rVV10": {"supercell_vectors_Å": [[9.781, 0.0, -9.781], [0.0, 9.781, -9.781], [9.781, 9.781, 0.0]], "the_16_nearest_atoms_from_the_guest_by_charge_Å": {"+1": [["Sb", 1.52, 1.61, 1.51], ["Sb", -1.51, 1.62, -1.5], ["Sb", -1.57, -1.49, 1.58], ["Sb", 1.59, -1.49, -1.57], ["In", -0.01, -3.18, -3.26], ["In", -3.26, -3.18, -0.02], ["In", 0.03, -3.18, 3.28], ["In", 3.28, -3.18, 0.04], ["In", -3.24, 0.09, -3.25], ["In", 3.26, 0.1, 3.26], ["In", -3.26, 0.12, 3.27], ["In", 3.28, 0.12, -3.26], ["In", 0.04, 3.34, -3.25], ["In", -3.25, 3.34, 0.04], ["In", -0.02, 3.33, 3.26], ["In", 3.26, 3.33, -0.03]]}}}, "notes": {"on all the methods": ["Charges from +3 to −3 were calculated, in a supercell of 54 atoms whose images lie 13.8 Å apart. There, at one mean-value k-point, away from Γ, VASP relaxed 35 defect structures with PBEsol, and then, with r²SCAN+rVV10, the best at each charge that the defect held. A relaxation stops, often at its first step in the second functional, once it is predicted to gain under 4 meV more in the first or 8 meV in the second (16 after its first step), and that gain is counted. One that runs out of steps may have up to 50 meV left. The size correction (after Kumagai and Oba) uses a static permittivity of 16.0, from our DFT code's perturbation theory with HSE06. That permittivity may not be converged. Of the structures in PBEsol, 8 began from random distortions, at charges of +1 and 0. Where PBEsol left other forms near the best there, the lowest few were relaxed in r²SCAN+rVV10 too. That stage found no clearly lower state that is counted.", "Only the nearest neighbours are listed, so longer bonds may be left out.", "Every value leaves out spin–orbit coupling. It is strong in the 5d shell of W, so any level or spin that involves that shell is less sure.", "The host was relaxed with its symmetry kept. On a coarser k-mesh that both codes took, VASP's gap with the supercell's PAW files differs from our DFT code's in HSE06 by +0.021 eV (+5.8%), and in DD-RSH-CAM by +0.098 eV (+22.5%). The conduction-band bottom is set by our DFT code's gap, so depths below it from VASP's cells would change by as much against VASP's own.", "DD-RSH-CAM's share of exact exchange comes from the electronic permittivity in HSE06, since r²SCAN nearly closes the gap, and wasn't made self-consistent. Fitted to the screening in the random-phase approximation on r²SCAN's bands, its inverse range is 1.12 Å⁻¹.", "Spin–orbit coupling closes the host's gap in r²SCAN, or nearly does, and may invert its bands, so that gap's change may understate how far the edges move.", "The search can still miss a lower structure. In 91 settled defects of a random sample, twelve further random starting structures at each charge that they held lowered the least energy at some Fermi level by over 0.1 eV in 11, in r²SCAN's first supercell. The median of those falls was 0.4 eV (17% of the gap), and the largest 1.9 eV. Counting unstable charges too, 27 of 424 states fell by over 0.1 eV. This record's values include no such further random structures.", "To scale any error here, 0.1 eV is 28% of this crystal's gap in HSE06. The tests and other runs of ours that the methods' notes cite mostly used earlier builds of the programs."], "on r²SCAN+rVV10": ["Aligned by the mean electrostatic potential, HSE06's valence-band top lies 0.20 eV below r²SCAN+rVV10's, and its conduction-band bottom 0.05 eV above r²SCAN+rVV10's, whose gap is 0.11 eV with the supercell's settings. Spin–orbit coupling is left out, and may narrow that gap by up to a few tenths of an eV. Unless it is said below, a deep level stays put while those edges move, so its depth changes by that edge's shift.", "With r²SCAN+rVV10, VASP also relaxed the states that are stable or nearly so in a larger supercell, of 128 atoms whose images lie 18.4 Å apart, and corrected them likewise. That changed their energies by −0.02 eV at +1 and +0.15 eV at 0. In that cell they and the perfect crystal were last relaxed with four k-points in place of one, which by itself changed their energies by up to 0.07 eV. The results include those changes, while the structures are the first cell's. Any other charge takes the change of the nearest one that was repeated. Counting from the valence-band top, the first cell alone gave (+1/0) not settled.", "The level (+1/0) isn't given: a further electron may well be held like the one before it, but this method can't show how deeply. It isn't known whether the defect can turn negative.", "At a charge of +1, with two unpaired electrons and 81% of the atoms' spin on one W, it has 4 Sb at 2.68 Å, where In had 4 Sb at 2.82 Å.", "Where W has a partly filled d or f shell, its levels are less sure, since r²SCAN misplaces such a shell.", "These further numbers aren't settled. By r²SCAN+rVV10's own states, at +3, +2, +1, 0, −1, −2 and −3, (+1/0) lies 0.22 eV inside the conduction band.", "These numbers aren't settled, and are only for information. With the Fermi level at the valence-band top, the formation energy came out at 3.33 eV or less at a charge of 0. A bound isn't a run's energy, but that of the next charge with a weakly bound carrier added.", "With the Fermi level at the valence-band top, the formation energy is 4.51 eV at a charge of −1, 5.70 eV at −2 and 7.06 eV at −3. By these runs those charges are never stable, and in a larger cell the defect may not keep them.", "The chemical potentials rest on energies at 0 K in r²SCAN+rVV10, by our DFT code, of the elements, the host and any competing phases, each relaxed within its symmetry and searched for lower magnetic states in small cells. Those phases were picked from lists of known and predicted crystals by earlier calculations and learned potentials' estimates, so one may have been missed. Unmeasured cells that seem to be only the host with a little of the guest weren't counted."], "on HSE06": ["Our DFT code then relaxed the perfect cell and six of the defect's structures in HSE06, on the same lattice but without dispersion forces. The perfect cell's atoms hardly moved. The valence-band top is the perfect cell's highest level, moved by HSE06's step from its k-point to the true top, and the gap of 0.4 eV is HSE06's by our DFT code. Spin–orbit coupling is left out, and may narrow that gap by up to a few tenths of an eV.", "At each structure's end our DFT code searched for a lower electronic state, with the net spin free. The atoms were held in that search, so it can miss a state that is lower only once they have moved. For the states that count it found none more than 0.03 eV lower.", "With r²SCAN+rVV10, VASP also relaxed the states that are stable or nearly so in a larger supercell, of 128 atoms whose images lie 18.4 Å apart, and corrected them likewise. That changed their energies by −0.02 eV at +1 and +0.15 eV at 0. In that cell they and the perfect crystal were last relaxed with four k-points in place of one, which by itself changed their energies by up to 0.07 eV. HSE06 wasn't run in that cell, and its energies at those charges are given the same changes. Any other charge takes the change of the nearest one that was repeated.", "As the Fermi level rises through the gap, the defect's charge goes from +1 to 0. (+1/0) isn't settled: at a charge of 0, a further electron may well be held like the one before it, but this method can't show by how much. It isn't known whether the defect can turn negative.", "Counting from the valence-band top, the study from r²SCAN+rVV10's energies, in the same gap, has (+1/0) not settled.", "At a charge of +1, with two unpaired electrons and 85% of the atoms' spin on one W, it has 4 Sb at 2.68 Å, where In had 4 Sb at 2.82 Å.", "The defect's own relaxation in HSE06 gained 0.02 eV at +3, 0.00 eV at +1, 0.01 eV at 0, 0.01 eV at −1, 0.01 eV at −2 and 0.00 eV at −3.", "Where W has a partly filled d or f shell, its levels are less sure, since its starting structures and spins come from semilocal functionals, and a hybrid too can misplace such a shell.", "These further numbers aren't settled. By HSE06's own states, at +3, +1, 0, −1, −2 and −3, (+1/0) lies 0.11 eV inside the conduction band."], "on DD-RSH-CAM": ["Our DFT code then relaxed the perfect cell and six of the defect's structures in DD-RSH-CAM, on the same lattice but without dispersion forces. The perfect cell's atoms hardly moved. The valence-band top is the perfect cell's highest level, moved by DD-RSH-CAM's step from its k-point to the true top, and the gap of 0.4 eV is DD-RSH-CAM's by our DFT code. Spin–orbit coupling is left out, and may narrow that gap by up to a few tenths of an eV. DD-RSH-CAM's share of exact exchange falls from 100% at short range to 7% at long range, which is the inverse of the crystal's electronic permittivity, and is half way between at 0.4 Å.", "At each structure's end our DFT code searched for a lower electronic state, with the net spin free. The atoms were held in that search, so it can miss a state that is lower only once they have moved. At a charge of +3 it found a state 0.08 eV lower, with a net moment of 2.0 μB, which isn't counted, since a carrier is in a band or a wide orbital there, which gains too much by exchange with itself in so small a cell.", "With r²SCAN+rVV10, VASP also relaxed the states that are stable or nearly so in a larger supercell, of 128 atoms whose images lie 18.4 Å apart, and corrected them likewise. That changed their energies by −0.02 eV at +1 and +0.15 eV at 0. In that cell they and the perfect crystal were last relaxed with four k-points in place of one, which by itself changed their energies by up to 0.07 eV. DD-RSH-CAM wasn't run in that cell, and its energies at those charges are given the same changes. Any other charge takes the change of the nearest one that was repeated.", "As the Fermi level rises through the gap, the defect's charge goes from +1 to 0. (+1/0) isn't settled: at a charge of 0, a further electron may well be held like the one before it, but this method can't show by how much. It isn't known whether the defect can turn negative.", "Counting from the valence-band top, the study from r²SCAN+rVV10's energies, in HSE06's gap of 0.4 eV, has (+1/0) not settled.", "At a charge of +1, with two unpaired electrons and 85% of the atoms' spin on one W, it has 4 Sb at 2.68 Å, where In had 4 Sb at 2.82 Å.", "The defect's own relaxation in DD-RSH-CAM gained 0.01 eV at +3, 0.00 eV at +1, 0.01 eV at 0, 0.01 eV at −1, 0.01 eV at −2 and 0.00 eV at −3.", "Where W has a partly filled d or f shell, its levels are less sure, since its starting structures and spins come from semilocal functionals, and a hybrid too can misplace such a shell.", "These further numbers aren't settled. By DD-RSH-CAM's own states, at +3, +1, 0, −1, −2 and −3, (+1/0) lies 0.03 eV inside the conduction band."]}, "run_times": ["HSE06 single point, with a search for lower states, in our DFT code (54 atoms): 862 s on 8 vCPUs (Intel Xeon).", "HSE06 relaxation, with a search for lower states, in our DFT code, 7 runs (54 atoms): 262 to 1,694 s each on 8 vCPUs (AMD EPYC, Intel Xeon).", "HSE06 band edges of the host in our DFT code (2 atoms): 27 s on 16 vCPUs (Intel Xeon).", "DD-RSH-CAM single point, with a search for lower states, in our DFT code (54 atoms): 407 s on 8 vCPUs (Intel Xeon).", "DD-RSH-CAM relaxation, with a search for lower states, in our DFT code, 7 runs (54 atoms): 444 to 3,483 s each on 8 vCPUs (AMD EPYC, Intel Xeon).", "DD-RSH-CAM band edges of the host in our DFT code (2 atoms): 105 s on 16 vCPUs (Intel Xeon).", "HSE06 single point of a reference in our DFT code, 2 runs (1 atoms): 14 to 15 s each on 8 vCPUs (AMD EPYC).", "r²SCAN+rVV10 single point, with a search for lower states, in our DFT code, 2 runs (54 atoms): 46 to 146 s each on 8 vCPUs (AMD EPYC, Intel Xeon).", "r²SCAN+rVV10 single point of a reference in our DFT code, 2 runs (1 atoms): 3 to 4 s each on 8 vCPUs (AMD EPYC)."]}